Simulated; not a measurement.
{"formula": "ZrZnGe", "space_group": "I4/mmm", "property": "orbital make-up of the electronic states", "method": {"name": "r²SCAN, with Löwdin's projections of the states", "program": "our DFT code", "known_error": "In our tests on 61 crystals, our DFT code and VASP agreed within 0.05 eV on a centre and 1 point on a share nine times in ten, but another choice of orbitals often changes a share by 10 to 60% of itself, and typically moves a centre by 0.1 eV, or by 0.3 for an early metal's d and 0.7 for a metal's p."}, "notes": ["Our DFT code projects the states on free atoms' orbitals, made orthogonal by Löwdin's method, and our own script averages over energy, so counts and shares are approximate.", "A shell's centre is the mean energy of the middle 80% of its filled states, over all its element's atoms, and its marks are the means around their 10% and 90% points. Its count includes its share of the bonds, so a formally empty shell has one too.", "In our tests against measurement (in arXiv:1505.05245 and arXiv:2007.11150), r²SCAN put the d states of Zn and Cd 1.6 to 3.2 eV too high.", "Energies are from the Fermi level, and states are counted down to −17 eV. A shell may have gaps between its marks, so its centre is a mean and needn't be a level. Weight in a distant band can pull a mark far out, and the centre too.", "Densities of states are of both spins, and are converged to about 5%, except beside narrow peaks and in dips. Those at the Fermi level are averaged over about 0.1 eV, so beside a steep edge they take in its tail.", "The rest of the states lies in shells that aren't named, such as most elements' outer s, or in no orbital, as between the atoms. Most metals' empty p shells aren't projected on, so their neighbours' counts and shares take in part of that weight."], "caution": "The crystal's structure or ground state is in some doubt; see the notes after the results.", "structure": {"cell": {"a": 3.89, "c": 13.758}, "sites": [["Zr", "4e", 0, 0, 0.1629], ["Zn", "4c", 0, 0.5, 0], ["Ge", "4e", 0, 0, 0.3601]], "relaxed_in": "r²SCAN", "starting_structure": "a guess, made by putting other elements into another crystal's structure, and relaxing or resizing it with learned potentials"}, "values": {"filled_shells": {"Zr 4d": {"electrons_per_atom": 3.4, "centre_eV": -2.69, "lower_mark_eV": -7.1, "upper_mark_eV": -0.6}, "Zn 3d": {"electrons_per_atom": 9.9, "centre_eV": -8.13, "lower_mark_eV": -8.5, "upper_mark_eV": -7.7}, "Ge 4s": {"electrons_per_atom": 1.4, "centre_eV": -9.52, "lower_mark_eV": -11.0, "upper_mark_eV": -5.8}, "Ge 4p": {"electrons_per_atom": 3.3, "centre_eV": -3.6, "lower_mark_eV": -6.7, "upper_mark_eV": -1.6}}, "states_at_the_fermi_level_per_eV_per_atom": 0.36, "mean_states_per_eV_per_atom_in_ranges_from_the_fermi_level": {"−1.5 to 0 eV": 0.26, "−0.3 to 0 eV": 0.33, "0 to 0.3 eV": 0.34, "0 to 1.5 eV": 0.49}, "shares_at_the_fermi_level_percent": {"Zr 4d": 58, "Ge 4p": 27, "Ge 4s": 1, "Zn 3d": 1, "the rest": 13}, "states_at_the_fermi_level_per_eV_per_atom_of_its_element": {"Zr 4d": 0.63, "Zn 3d": 0.013, "Ge 4s": 0.014, "Ge 4p": 0.29}}, "ground_state": {"method": "r²SCAN", "program": "our DFT code", "energy_above_hull_meV_per_atom": 0, "magnetic_order": "none"}, "notes_on_the_results": {"notes": ["Within 1.5 eV of the Fermi level the density of states, per eV and atom and averaged over about 0.1 eV, is highest (0.63) at the upper end of that range. Within 1.5 eV of the Fermi level it is lowest (0.20) at −0.80 eV.", "The remaining notes are on the crystal's structure and ground state.", "Learned potentials relaxed some other structures of this formula and put them higher, and DFT didn't calculate them, so one may still be lower."]}, "run_times": {"this_property": ["Our DFT code, r²SCAN single point with density of states (6 atoms, 10×10×10 k-mesh, 18×18×18 k-mesh for the density of states): 16 s on 16 vCPUs (AMD EPYC)."]}}